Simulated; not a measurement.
{"formula": "KAsOF4", "space_group": "P2_1/c", "property": "relaxed structure and formation energy", "method": {"name": "r²SCAN", "program": "dft", "known_error": "On oxides and halides in our tests, it missed measured formation enthalpies by 0.07 eV per atom and volumes by 1% on average. Its competing phases and elements may have used any of our builds. Put on one zero, their energies agreed within 0.13 meV per atom in nine of ten, but about one magnetic run in fifty ended in another state."}, "notes": ["A learned potential took the relaxation's first steps, and DFT finished it. No distortion of lower symmetry was looked for, except any that an order of spins or orbitals brings, so the crystal may be unstable against one.", "The hull is built from a list of measured and predicted phases of these elements, in the same method. Most of those were relaxed by a learned potential and then loosely by DFT, which in a few left the potential's cell as it was.", "A label such as F1 counts that element's sites, in the structure's order.", "The formation energy is relative to bcc K, black As (not its usual form), O₂ molecules and F₂ molecules.", "Our list of phases has no other structure of this formula, so none was compared.", "The gap of a halide in r²SCAN is typically 25 to 35% too narrow, by our tests."], "structure": {"cell": {"a": 5.148, "b": 5.732, "c": 14.287, "beta": 109.79}, "sites": [["K", "4e", 0.1566, 0.1315, 0.1504], ["As", "4e", 0.4808, 0.1207, 0.418], ["O", "4e", 0.3111, 0.1112, 0.5088], ["F", "4e", 0.2455, 0.5789, 0.8367], ["F", "4e", 0.2845, 0.6585, 0.52], ["F", "4e", 0.2681, 0.157, 0.8481], ["F", "4e", 0.3426, 0.6116, 0.1684]], "relaxed_in": "r²SCAN", "before_relaxation": {"source": "a measured one from the Crystallography Open Database", "space_group": "P2_1/c", "cell": {"a": 5.184, "b": 5.78, "c": 14.234, "beta": 109.24}, "sites": [["K", "4e", 0.1493, 0.1335, 0.1484], ["As", "4e", 0.4788, 0.1179, 0.4177], ["O", "4e", 0.3095, 0.1158, 0.51], ["F", "4e", 0.2464, 0.5717, 0.8397], ["F", "4e", 0.2793, 0.6723, 0.5221], ["F", "4e", 0.2825, 0.1568, 0.8491], ["F", "4e", 0.3584, 0.6089, 0.1719]]}}, "values": {"formation_energy_eV_per_atom": -2.437, "energy_above_hull_meV_per_atom": 0, "cohesive_energy_eV_per_atom": 3.88, "band_gap_eV": 5.0, "gap_is_direct": false, "least_direct_gap_eV": 5.11, "density_g_per_cm3": 3.45, "volume_Å3_per_atom": 14.17, "magnetic_order": "none", "dimensions_of_bonding": 3, "is_polar": false, "nearest_neighbours_Å": {"As–F": 1.75, "As–O": 1.79, "K–F": 2.71}, "neighbours": {"K": "11 F at 2.71 to 3.45 Å and 1 O at 2.83 Å [distorted KF₁₁O cuboctahedron]", "As": "4 F at 1.75 to 1.78 Å and 2 O at 1.79 and 1.80 Å [AsF₄O₂ octahedron, angles 84 to 94°]", "O": "2 As at 1.79 and 1.80 Å (96° apart) and 1 K at 2.83 Å", "F1 and F2": "1 As at 1.77 to 1.78 Å and 2 K at 2.71 to 2.81 Å", "F3": "1 As at 1.75 Å and 3 K (1 at 2.75, 1 at 2.95 and 1 at 3.39 Å)", "F4": "1 As at 1.76 Å and 3 K (1 at 2.90, 1 at 2.97 and 1 at 3.11 Å)"}, "shortest_distances_of_other_pairs_Å": {"K–As": 3.62}, "lowest_mixture_of_other_formulas": [{"formula": "KAsF6", "space_group": "R-3", "share_of_atoms": 0.762, "formation_energy_eV_per_atom": -2.645, "structure_is_from": "the Materials Project"}, {"formula": "KAsO3", "space_group": "Pbcn", "share_of_atoms": 0.238, "formation_energy_eV_per_atom": -1.671, "structure_is_from": "the Materials Project"}], "energy_above_that_mixture_meV_per_atom": -24}, "measured": ["Measured at an unlisted temperature: a = 5.184 Å, b = 5.780 Å, c = 14.234 Å and β = 109.24° (Haase, Chemische Berichte 107, 1009, 1974; COD 1521107). The relaxed volume is 1.5% smaller. In the measured cell, the relaxed fractional coordinates put every atom within 0.10 Å of its measured place.", "Measured: volume 14.38 Å³/atom (diffraction)."], "notes_on_the_results": {"notes": ["Through its 2 O and 4 F, As shares an edge with 1 As. That count leaves out K.", "No moments survive from a start with parallel spins.", "The band gap is indirect, from the zone-boundary point k = (0.5, 0, 0) to Γ. The least direct gap lies at Γ. Here k is in the reciprocal axes of the conventional cell."]}, "run_times": {"relaxation_and_ground_state": ["r²SCAN single point, 2 runs (28 atoms): 11 s (24 k-points, spin-polarised) and 12 s (100 k-points) on 16 vCPUs (AMD EPYC).", "r²SCAN relaxation (28 atoms, 24 k-points, 6 steps): 12 s on 16 vCPUs (AMD EPYC).", "r²SCAN single point with band energies, 2 runs (28 atoms, 24 k-points): 9 s (bands at 16 k-points) and 17 s (bands at 82 k-points) on 16 vCPUs (AMD EPYC).", "Together these used 16 vCPU-minutes."]}}